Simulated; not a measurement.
{"formula": "Ba2Cu6GaAl", "space_group": "R-3m", "property": "electric field gradients and quadrupole couplings", "method": {"name": "r²SCAN", "program": "dft", "known_error": "In our tests on 74 crystals, 83 quadrupole couplings of various elements lay typically 10% from the measured ones, and within 25% four times in five, though small ones can be far off."}, "notes": ["The gradients are for atoms at rest. Vzz is the tensor's principal value of largest size. A coupling is the size of eQVzz/h, for the isotope's tabulated quadrupole moment Q (Stone, IAEA, INDC(NDS)-0833, 2021)."], "caution": "Some of these results are doubtful; see the notes after them.", "structure": {"cell": {"a": 6.384, "c": 17.125}, "sites": [["Ba", "6c", 0, 0, 0.2904], ["Cu", "18h", 0.1285, 0.8715, 0.1217], ["Ga", "3a", 0, 0, 0], ["Al", "3b", 0, 0, 0.5]], "relaxed_in": "r²SCAN", "starting_structure": "a calculated one from the Alexandria database"}, "values": {"sites": {"Ba": {"Vzz_1e21_V_per_m2": -6.67, "asymmetry": 0.0, "isotope": "137Ba", "quadrupole_coupling_size_MHz": 38.1, "highest_NQR_line_MHz": 19.0}, "Cu": {"Vzz_1e21_V_per_m2": -2.96, "asymmetry": 0.89, "Vzz_axis": "towards a neighbouring Al", "isotope": "63Cu", "quadrupole_coupling_size_MHz": 15.7, "highest_NQR_line_MHz": 8.83}, "Ga": {"Vzz_1e21_V_per_m2": -4.24, "asymmetry": 0.0, "isotope": "69Ga", "quadrupole_coupling_size_MHz": 17.5, "highest_NQR_line_MHz": 8.77}, "Al": {"Vzz_1e21_V_per_m2": 2.65, "asymmetry": 0.0, "isotope": "27Al", "quadrupole_coupling_size_MHz": 9.38, "highest_NQR_line_MHz": 2.81}}}, "ground_state": {"method": "r²SCAN", "program": "dft", "energy_above_hull_meV_per_atom": 88, "magnetic_order": "none"}, "notes_on_the_results": {"notes": ["By Löwdin's projections, Cu's d orbitals hold 9.77 electrons, and dxy + dx²−y² − (dxz + dyz)/2 − dz² is +0.05, with z along the axis of Vzz. These counts move charge from anions to cations, so they compare only between sites with like neighbours, and to about 0.03 electron. A positive imbalance makes Vzz more positive, but uneven p orbitals, which aren't counted, often outweigh it.", "At Ba, Ga and Al, a coarser mesh of k-points may change the gradient by up to a quarter, or by 0.04 × 10²¹ V/m² where it is small.", "Where the asymmetry is near 1, Vzz's sign and axis say little."]}, "run_times": {"this_property": ["r²SCAN single point with electric field gradients, 2 runs (10 atoms): 11 s (1,024 k-points) and 26 s (13×13×13 k-mesh) on 16 vCPUs (AMD EPYC).", "r²SCAN single point (10 atoms, 448 k-points): 28 s on 4 vCPUs (AMD EPYC).", "Together these used 12 vCPU-minutes."]}}